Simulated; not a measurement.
{"formula": "BaMnP2O7", "space_group": "P-1", "property": "magnetic ground state among collinear orders", "method": {"name": "r²SCAN+U (U = 1.7 eV on Mn)", "program": "dft", "known_error": "On oxides and halides with a U in our tests, it told rightly whether a magnet has a net moment or is an antiferromagnet in 158 of 184, missed measured ordered moments by 0.3 μB on average, and gave an order to 10 of 11 that really have none. Its competing phases and elements may have used one too. Put on one zero, their energies agreed within 0.13 meV per atom in nine of ten, but about one magnetic run in fifty ended in another state."}, "notes": ["The moments are spins alone, and a site's is that within a sphere whose radius is about 0.4 of its atom's shortest bond.", "In our tests on oxides of divalent Mn or Ni, the gap in r²SCAN with a U was mostly too narrow, by up to 1.8 eV."], "caution": "Some of these results are doubtful; see the notes after them.", "values": {"magnetic_order": "antiferromagnetic", "kind_of_order_is_decided_in_this_method": true, "net_moment_μB_per_formula_unit": 0.0, "site_moments_μB": {"Mn": [4.19, -4.19]}, "list_of_orders": [{"order": "the ground state's order (spins opposed in all of the Mn–Mn pairs at 3.38 Å, none at 4.21 Å, none at 5.93 Å and none at 6.27 Å)", "energy_meV_per_magnetic_atom": -2.9}, {"order": "spins opposed in all of the Mn–Mn pairs at 3.38 Å, none at 4.21 Å, none at 5.93 Å and all at 6.27 Å", "energy_meV_per_magnetic_atom": -2.9}, {"order": "spins opposed in all of the Mn–Mn pairs at 3.38 Å, none at 4.21 Å, all at 5.93 Å and none at 6.27 Å", "energy_meV_per_magnetic_atom": -2.9}, {"order": "spins opposed in all of the Mn–Mn pairs at 3.38 Å, none at 4.21 Å, all at 5.93 Å and all at 6.27 Å", "energy_meV_per_magnetic_atom": -2.9}, {"order": "parallel spins", "energy_meV_per_magnetic_atom": 0}]}, "structure": {"cell": {"a": 5.475, "b": 7.21, "c": 7.609, "alpha": 102.42, "beta": 90.58, "gamma": 93.63}, "sites": [["Ba", "2i", 0.2224, 0.2712, 0.4342], ["Mn", "2i", 0.2057, 0.1224, 0.8971], ["P", "2i", 0.2856, 0.6766, 0.9025], ["P", "2i", 0.2871, 0.7681, 0.2929], ["O", "2i", 0.0656, 0.8899, 0.3059], ["O", "2i", 0.0944, 0.8268, 0.9013], ["O", "2i", 0.2274, 0.4945, 0.7692], ["O", "2i", 0.2667, 0.6245, 0.0988], ["O", "2i", 0.2797, 0.6483, 0.4333], ["O", "2i", 0.4577, 0.2304, 0.1074], ["O", "2i", 0.4742, 0.1089, 0.698]], "relaxed_in": "r²SCAN+U (U = 1.7 eV on Mn)", "starting_structure": "a calculated one from the Materials Project"}, "ground_state": {"method": "r²SCAN+U", "program": "dft", "energy_above_hull_meV_per_atom": 0}, "notes_on_the_results": {"notes": ["By their coarse meshes of k-points, the list's energies can be several meV off.", "Spins are opposed in all of the Mn–Mn pairs at 3.38 Å and in none at 4.21 Å. The spins form alternating (1 1 −1) layers, 3.9 Å apart.", "This is the lowest state found from 16 collinear starts. The list's distances and energies, per Mn, are from rougher runs with fewer k-points, on the structure relaxed from parallel spins. With the full k-points, and relaxed only where that promised a gain, this state lies 2.9 meV per Mn below parallel spins. Relaxing this order promised next to no gain, so its structure is the one to which the parallel start relaxed. The list leaves out further states, from −2.7 up."]}}